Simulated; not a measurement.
{"formula": "La2RhN3", "space_group": "Immm", "property": "band gap", "method": {"name": "HSE06, without phonons or spin–orbit coupling", "program": "dft", "known_error": "In our tests HSE06 closed several narrow gaps, of up to 0.3 eV, and an optical one of 0.75 eV. A zero can also be false where the real crystal has a lower symmetry."}, "notes": ["The calculation keeps the crystal's symmetry, so it could miss a gap that needs orbitals or charges to order, or atoms to pair."], "values": {"band_gap_eV": 0.0}, "structure": {"cell": {"a": 3.714, "b": 3.77, "c": 13.232}, "sites": [["La", "4i", 0, 0, 0.349], ["Rh", "2a", 0, 0, 0], ["N", "2d", 0.5, 0, 0.5], ["N", "4i", 0, 0, 0.1653]], "relaxed_in": "r²SCAN", "starting_structure": "a guess, made by putting other elements into another crystal's structure, and relaxing or resizing it with learned potentials"}, "ground_state": {"method": "r²SCAN", "program": "dft", "energy_above_hull_meV_per_atom": 0, "band_gap_eV": 0.0, "magnetic_order": "none"}, "run_times": {"this_property": ["HSE06 single point with band energies (6 atoms, 243 k-points, bands at 12 k-points): 17 s on 16 vCPUs (AMD EPYC).", "HSE06 single point (6 atoms, 243 k-points): 14 s on 16 vCPUs (AMD EPYC).", "Together these used 8.3 vCPU-minutes."]}}